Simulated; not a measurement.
{"title": "The residual resistivity of HfN (rock salt) with Si on sites of Hf, 5.8 for each 100 of all its sites, which is 12% of its Hf sites", "composition, at.%": {"Hf": 44.2, "N": 50.0, "Si": 5.8}, "the perfect crystal": "HfN (rock salt), Fm-3m (225)", "series": ["The residual resistivity of HfN (rock salt) with Si on sites of Hf", "The residual resistivity of HfN (rock salt) with defects, about 6 for each 100 of all the crystal's sites", "The residual resistivity of nitrides with Si on sites of the other element, about 6 for each 100 of all the crystal's sites"], "method": "The Kubo–Greenwood formula, summed by our own script on the levels and velocities of plane-wave PAW DFT in VASP 6.6.1, in r²SCAN, PBEsol and LDA, all on structures that PBEsol relaxed at 520 eV on 2×2×2 k-points. Each method has one self-consistent run on each cell, on 8 other inequivalent k-points, at 400 eV, with a Gaussian smearing of 0.1 eV and the PBE PAW datasets N, Si and Hf_pv. The runs have no spin, and no moments were tried. A periodic cell conducts perfectly by itself, so each one's conductivity, as a mean over directions, was summed with an added scattering rate η of 0.1 to 0.5 eV (a Lorentzian's half width), and fitted to 1/(ρ + aη) + cη. The result is the cells' mean ρ, and the extrapolation is our own. The atoms are at rest, so it leaves out phonons, as well as grain boundaries, surfaces, spin–orbit coupling and localisation beyond the cell.", "structures found by": "Three supercells of different shapes each had 104 Hf and 104 N sites. In each, 12 random Hf atoms were replaced by Si. Each cell was shaken and relaxed on the learned potential PET-MAD, and PBEsol then relaxed its atoms and its cell. The disorder is frozen in, and wasn't annealed. We didn't calculate whether the crystal would hold so much, or would hold it in this form, so a real film may instead have other defects, clusters or a second phase.", "our tests": "We compared about 680 of our results with about 3 defects for each 100 sites, in PBEsol, with the dilute limit by another method and program, which they needn't match exactly. In hosts with ample carriers, about 530 defects with no spin gave a median of 0.99 times that limit, with four fifths between 0.78 and 1.22 times, and all between 0.3 and 2.5. Another 70 weak scatterers, whose limit is under 5 µΩ·cm, gave 0.8 to 2.3 times, and 34 that were run with spin 0.2 to 1.9. In semimetals and other hosts with few carriers, 46 gave 0.1 to 3.3 times. That leaves out the cases that we call unresolved and ten whose guests lay in another place, and no larger amount was compared. The functionals share these errors, so their spread is no bound on them.", "lab check": "This method narrowly passed its lab check on crystals. r²SCAN (or PBEsol, for three with moments) was off by a factor of 1.32 on average, where our limit for passing is 1.35, against the measured residual resistivities of 21 crystals with 2 to 26% of vacancies or solutes. It gave 0.6 to 1.3 times the measured value, but 3.5 times for one nitride whose perfect crystal is unstable. It put in the right order all ten pairs that differ only in amount, and whose measured values differ by over 20%. None had interstitials or exchanged atoms, and none was of NiAl, TiN, Ru, Mo, Rh or Ir.", "results": {"r²SCAN": {"the residual resistivity, in µΩ·cm": 60.0, "the same from each cell alone, µΩ·cm": [60.5, 63.4, 56.2], "the same from η of 0.2 to 0.6 eV, µΩ·cm": 62.2, "the same for the perfect crystal, which should give zero, µΩ·cm": 0.1, "states at the Fermi level, per eV and atom": 0.28, "the perfect crystal's states there": 0.28}, "PBEsol": {"the residual resistivity, in µΩ·cm": 56.7, "the same from each cell alone, µΩ·cm": [59.0, 58.6, 52.5], "the same from η of 0.2 to 0.6 eV, µΩ·cm": 58.8, "the same for the perfect crystal, which should give zero, µΩ·cm": 0.1, "states at the Fermi level, per eV and atom": 0.3, "the perfect crystal's states there": 0.29}, "LDA": {"the residual resistivity, in µΩ·cm": 56.6, "the same from each cell alone, µΩ·cm": [59.3, 58.6, 51.8], "the same from η of 0.2 to 0.6 eV, µΩ·cm": 58.7, "the same for the perfect crystal, which should give zero, µΩ·cm": 0.1, "states at the Fermi level, per eV and atom": 0.3, "the perfect crystal's states there": 0.29}}, "the methods' range, as % of their mean": 6, "the resistivity over the number of defects for each 100 of all the sites, µΩ·cm": {"r²SCAN": 10, "PBEsol": 9.8, "LDA": 9.8}, "each element's rough share of the states at the Fermi level within the atoms' spheres, in r²SCAN, %": {"Hf": 80, "N": 17, "Si": 3}, "the relaxed cells, in PBEsol": {"density, g/cm³": 13.1, "the perfect crystal's density, g/cm³": 14.1, "swelling over the perfect crystal with as many sites, % by volume (unsure by 0.5 points or more)": -1.7, "the largest principal strain of any cell against the perfect crystal, at equal volumes, % (unsure by up to 2 points)": 0.4, "rms move of the atoms from their sites, Å": 0.18, "shortest and typical distance from an atom of the first element to the nearest of the second, Å": {"Si–Si": [2.26, 2.97], "Si–Hf": [2.72, 2.96], "Si–N": [1.75, 1.83], "Hf–Hf": [3.0, 3.11], "Hf–N": [2.14, 2.21], "N–N": [2.5, 2.97]}}, "the first cell": {"vectors, Å": [[6.708, -8.95, 6.722], [-11.148, -6.69, -0.002], [4.454, -6.685, -11.148]], "atoms, Å": [["N", -2.22, -17.87, -4.43], ["N", 4.5, -17.87, -2.46], ["N", 6.86, -15.65, -2.22], ["N", 8.94, -13.44, -2.2], ["N", 0.02, -17.88, -2.21], ["N", 2.22, -11.17, -6.67], ["N", 4.46, -8.93, -6.68], ["N", -4.45, -13.39, -6.69], ["N", 0.0, -15.63, -4.43], ["N", 2.25, -13.42, -4.41], ["N", 4.47, -11.17, -4.42], ["N", -4.46, -15.62, -4.43], ["N", 2.26, -15.63, -2.2], ["N", 4.46, -13.42, -2.23], ["N", 6.69, -11.16, -2.21], ["N", -2.21, -15.35, -2.2], ["N", -4.49, -8.91, -6.23], ["N", 4.47, -15.65, 0.04], ["N", 6.71, -13.41, 0.01], ["N", -2.22, -17.9, 0.02], ["N", -2.23, -11.17, -6.59], ["N", 0.01, -8.93, -6.43], ["N", 2.23, -6.7, -6.97], ["N", -6.69, -11.15, -6.68], ["N", -2.22, -13.43, -4.5], ["N", -0.01, -10.98, -4.43], ["N", 2.05, -8.94, -4.42], ["N", 4.46, -6.72, -4.4], ["N", -4.47, -11.0, -4.41], ["N", -0.1, -13.44, -2.18], ["N", 2.23, -11.17, -2.21], ["N", 4.43, -8.92, -2.19], ["N", -4.5, -13.42, -2.21], ["N", 0.02, -15.63, 0.05], ["N", 2.28, -13.42, 0.19], ["N", 4.44, -11.16, 0.03], ["N", -4.46, -15.62, 0.03], ["N", 2.25, -15.32, 2.26], ["N", 4.36, -13.43, 2.25], ["N", 6.68, -11.19, 2.26], ["N", -2.19, -15.63, 2.26], ["N", -2.59, -8.91, -4.35], ["N", 0.01, -6.94, -4.47], ["N", 2.22, -4.46, -4.44], ["N", -6.54, -8.95, -4.3], ["N", -2.26, -10.45, -2.16], ["N", -0.11, -8.9, -2.57], ["N", 2.22, -6.71, -2.24], ["N", -6.69, -10.97, -2.24], ["N", -2.2, -13.51, -0.07], ["N", -0.42, -11.13, -0.01], ["N", 2.25, -8.91, 0.25], ["N", 4.44, -6.7, 0.02], ["N", -3.9, -11.16, -0.02], ["N", 0.03, -13.42, 2.25], ["N", 2.24, -10.7, 2.25], ["N", 4.44, -8.93, 2.46], ["N", -4.44, -13.41, 2.25], ["N", -6.66, -6.9, -2.26], ["N", 2.26, -13.48, 4.5], ["N", 4.47, -11.29, 4.45], ["N", -4.43, -15.64, 4.46], ["N", -4.78, -8.96, -2.37], ["N", -2.24, -7.1, -2.25], ["N", 0.0, -4.43, -2.25], ["N", -8.62, -8.92, -2.27], ["N", -2.2, -8.96, 0.09], ["N", 0.0, -6.7, 0.03], ["N", 2.23, -4.45, 0.24], ["N", -6.7, -8.93, -0.24], ["N", -2.19, -11.16, 2.29], ["N", 0.17, -8.93, 2.24], ["N", 2.23, -7.02, 2.24], ["N", -7.02, -11.17, 2.24], ["N", -2.2, -13.41, 4.46], ["N", 0.04, -11.19, 4.68], ["N", 2.27, -8.9, 4.22], ["N", 4.44, -6.85, 4.43], ["N", 0.02, -17.87, -6.68], ["N", -6.67, -4.24, 0.01], ["N", 6.53, -17.87, -4.45], ["N", 8.96, -15.64, -3.95], ["N", 0.0, -20.1, -4.43], ["N", -4.44, -6.74, 0.0], ["N", -2.24, -4.45, 0.02], ["N", -0.02, -2.24, 0.0], ["N", -8.93, -6.7, 0.0], ["N", -4.4, -8.93, 2.24], ["N", -2.22, -6.7, 2.24], ["N", 0.29, -4.46, 2.23], ["N", -4.44, -15.77, -8.92], ["N", 2.26, -15.64, -6.63], ["N", 4.46, -13.39, -6.68], ["N", 6.68, -11.13, -6.9], ["N", -2.22, -15.63, -6.71], ["N", 2.45, -17.88, -4.4], ["N", 4.51, -15.84, -4.43], ["N", 6.71, -13.41, -4.44], ["N", -2.23, -13.4, -8.94], ["N", 0.01, -11.15, -8.91], ["N", 2.22, -8.74, -8.91], ["N", 4.29, -6.7, -8.9], ["N", -4.46, -11.18, -8.93], ["N", 0.01, -13.41, -6.67], ["Si", 4.53, -17.89, -4.43], ["Si", 2.28, -6.83, -8.87], ["Si", 0.23, -8.89, -4.53], ["Si", -2.03, -13.46, -1.94], ["Si", 2.39, -13.49, 2.11], ["Si", -4.55, -9.16, -4.32], ["Si", -1.91, -8.81, -2.69], ["Si", -2.18, -10.68, -0.36], ["Si", 2.08, -8.89, 2.23], ["Si", 4.14, -8.75, 4.31], ["Si", -6.66, -8.96, -2.29], ["Si", 2.22, -4.23, 2.21], ["Hf", 6.65, -13.34, -6.67], ["Hf", 2.25, -20.12, -4.44], ["Hf", 6.77, -15.63, -4.44], ["Hf", 8.91, -13.45, -4.43], ["Hf", 0.01, -13.39, -8.91], ["Hf", 2.23, -11.16, -8.91], ["Hf", 4.44, -8.92, -8.92], ["Hf", -2.23, -17.86, -6.68], ["Hf", 0.02, -15.65, -6.68], ["Hf", 2.25, -13.39, -6.66], ["Hf", 4.46, -11.16, -6.67], ["Hf", -0.03, -17.87, -4.44], ["Hf", 2.26, -15.64, -4.42], ["Hf", 4.49, -13.39, -4.45], ["Hf", 6.71, -11.19, -4.45], ["Hf", 0.02, -20.1, -2.19], ["Hf", 2.27, -17.89, -2.19], ["Hf", 4.47, -15.68, -2.18], ["Hf", 6.71, -13.43, -2.21], ["Hf", -4.45, -13.38, -8.93], ["Hf", -2.24, -11.13, -8.88], ["Hf", -0.02, -8.92, -8.89], ["Hf", -4.47, -15.62, -6.65], ["Hf", -2.24, -13.38, -6.73], ["Hf", -0.01, -11.16, -6.67], ["Hf", 2.25, -8.95, -6.69], ["Hf", 4.47, -6.7, -6.66], ["Hf", -2.22, -15.59, -4.45], ["Hf", -0.01, -13.41, -4.43], ["Hf", 2.22, -11.19, -4.44], ["Hf", 4.47, -8.92, -4.44], ["Hf", -2.21, -17.85, -2.2], ["Hf", 0.04, -15.66, -2.18], ["Hf", 2.23, -13.38, -2.18], ["Hf", 4.43, -11.17, -2.19], ["Hf", 0.02, -17.88, 0.02], ["Hf", 2.25, -15.66, 0.03], ["Hf", 4.49, -13.43, 0.0], ["Hf", 6.71, -11.18, 0.04], ["Hf", -4.45, -11.15, -6.68], ["Hf", -2.27, -8.93, -6.63], ["Hf", -0.01, -6.7, -6.71], ["Hf", 2.22, -4.45, -6.69], ["Hf", -4.45, -13.39, -4.42], ["Hf", -2.23, -11.25, -4.38], ["Hf", 2.24, -6.68, -4.44], ["Hf", -4.47, -15.59, -2.2], ["Hf", 0.04, -11.17, -2.2], ["Hf", 2.19, -8.94, -2.17], ["Hf", 4.41, -6.7, -2.18], ["Hf", -2.21, -15.7, 0.03], ["Hf", 0.03, -13.37, 0.06], ["Hf", 2.21, -11.14, 0.03], ["Hf", 4.45, -8.91, 0.03], ["Hf", -2.23, -17.88, 2.24], ["Hf", 0.02, -15.59, 2.26], ["Hf", 4.42, -11.19, 2.27], ["Hf", -6.72, -11.21, -4.45], ["Hf", -2.23, -6.65, -4.51], ["Hf", 0.01, -4.47, -4.47], ["Hf", -4.46, -11.2, -2.17], ["Hf", 0.04, -6.66, -2.22], ["Hf", 2.22, -4.48, -2.23], ["Hf", -4.45, -13.36, 0.01], ["Hf", 0.04, -8.91, 0.05], ["Hf", 2.22, -6.7, 0.01], ["Hf", -4.41, -15.63, 2.28], ["Hf", -2.23, -13.38, 2.24], ["Hf", 0.01, -11.2, 2.23], ["Hf", 4.48, -6.68, 2.21], ["Hf", -2.16, -15.64, 4.5], ["Hf", 0.04, -13.41, 4.48], ["Hf", 2.25, -11.29, 4.4], ["Hf", -4.48, -6.7, -2.23], ["Hf", -2.22, -4.54, -2.21], ["Hf", -0.08, -2.22, -2.24], ["Hf", -6.71, -11.16, 0.01], ["Hf", -4.48, -8.96, 0.01], ["Hf", -2.22, -6.7, 0.0], ["Hf", -0.03, -4.47, -0.03], ["Hf", -4.37, -11.17, 2.2], ["Hf", -2.22, -8.95, 2.31], ["Hf", 0.01, -6.68, 2.25], ["Hf", -4.43, -13.43, 4.48], ["Hf", -2.2, -11.2, 4.53], ["Hf", 0.04, -8.94, 4.5], ["Hf", -8.91, -8.9, -0.05], ["Hf", -6.68, -6.74, -0.02], ["Hf", -4.44, -4.48, 0.02], ["Hf", -2.23, -2.2, -0.05], ["Hf", 6.69, -8.96, 6.68], ["Hf", -6.63, -8.97, 2.2]]}, "run_times": ["relaxations with the learned potential PET-MAD, and not DFT, 4 runs (208 atoms): 17 to 97 s each on 4 vCPUs (AMD EPYC, Intel Xeon).", "PBEsol relaxation, in VASP, 7 runs (208 atoms): 454 to 7,100 s each on 32 vCPUs (AMD EPYC, Intel Xeon).", "r²SCAN single point with optical matrix elements, in VASP, 6 runs (208 atoms): 1,180 to 3,209 s each on 32 vCPUs (AMD EPYC, Intel Xeon).", "PBEsol single point with optical matrix elements, in VASP, 6 runs (208 atoms): 1,013 to 1,740 s each on 32 vCPUs (AMD EPYC, Intel Xeon).", "LDA single point with optical matrix elements, in VASP, 6 runs (208 atoms): 1,172 to 2,242 s each on 32 vCPUs (AMD EPYC)."]}